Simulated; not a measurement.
{"formula": "Pt5In", "space_group": "C2/m", "property": "Bader charges", "method": {"name": "r²SCAN, with Bader's analysis of the density", "program": "our DFT code", "known_error": "In our tests on over 100 crystals, our DFT code's and VASP's mean charges of an element differed by 0.01 e in the median, and by about 0.3 e at most, in perchlorates, where our DFT code's match a calculation with all the electrons."}, "notes": ["Sites are numbered by element in the order of the structure's list, and are given only where an element's atoms differ by 0.05 e or more.", "A Bader charge is not an oxidation state: in a salt it's usually smaller, and in an alloy it also counts how the atoms share the space.", "Our own script averages the atoms' charges, and gives any maximum of the density on a bond between two like atoms of a non-metal or metalloid to those atoms.", "Electrons between the atoms, as in an electride, count as an atom's unless the density has a maximum there.", "The values leave out spin–orbit coupling."], "caution": "The crystal's structure or ground state is in some doubt; see the notes after the results.", "values": {"mean_charges_e": {"Pt": -0.23, "In": 1.14}, "charges_of_unlike_sites_e": {"Pt1": -0.18, "Pt2": -0.2, "Pt3": -0.28}, "mean_basin_volumes_Å3": {"Pt": 16.6, "In": 12.7}}, "structure": {"cell": {"a": 4.882, "b": 8.539, "c": 4.854, "beta": 109.28}, "sites": [["Pt", "2a", 0, 0, 0], ["Pt", "4g", 0, 0.3302, 0], ["Pt", "4h", 0, 0.1649, 0.5], ["In", "2d", 0, 0.5, 0.5]], "relaxed_in": "r²SCAN", "starting_structure": "a calculated one from the Alexandria database"}, "ground_state": {"method": "r²SCAN", "program": "our DFT code", "energy_above_hull_meV_per_atom": 25, "magnetic_order": "none"}, "notes_on_the_results": {"notes": ["The remaining notes are on the crystal's structure and ground state.", "Another structure of this formula, one from Alexandria in space group Cmmm, lies 21 meV per atom below the crystal."]}, "run_times": {"this_property": ["Our DFT code, r²SCAN single point with Bader charges (6 atoms, 10×10×10 k-mesh): 69 s on 4 vCPUs (Intel Xeon)."]}}